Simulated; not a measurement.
{"step": "Si–O + H₂O → Si–OH + H–O", "site": "one of the stack's own Si–O bonds", "place": "0.6 Å into the Si₀.₅Ge₀.₅ from interface 1, strained Si₀.₅Ge₀.₅(001) under SiO₂", "stack": "SiO₂ on strained Si₀.₅Ge₀.₅(001)", "series": ["the reactions of one bond (at Si104–O144, one of the stack's own Si–O bonds) in a stack of SiO₂ on strained Si₀.₅Ge₀.₅(001), by the reagent", "the step X–Y + H₂O → X–OH + H–Y (X and Y are the bond's own atoms), at the bonds of one interface in a stack of SiO₂ on strained Si₀.₅Ge₀.₅(001), at interface 1, strained Si₀.₅Ge₀.₅(001) under SiO₂"], "model": "The clean cell has 208 atoms and is 10.9 × 10.9 Å in the plane. It repeats 18 Å of Si₀.₅Ge₀.₅ and 12 Å of amorphous SiO₂, with no vacuum. In the plane the Si₀.₅Ge₀.₅ has r²SCAN's lattice constant of Si (a = 5.444 Å). The alloy is ordered, but its atoms that bond to the film's anions are all Si, and so are those that bear H. Its band edges are those of a 16-atom cell, which in r²SCAN lay within 0.06 eV (about 10% of the gap) of the mean of six random 64-atom ones. The film is one small, fully bonded network of about 2.2 g/cm³, which stands in for the glass. The channel's atoms with one, two and three bonds to O number 2, 5 and 2 at interface 1, and 2, 5 and 0 at interface 2. The cell has the bonds of a model of SiO₂ on Si(001). That is one of 48 networks that were annealed by switching bonds under a model of springs, with six H atoms on chosen sorts of site. The learned potential PET-MAD relaxed the lowest, and r²SCAN chose among eight for a low energy, a clean gap, a small field in the channel and a usual density. The cell was aged until 47 anneals and pushes with PET-MAD proposed nothing that r²SCAN put 0.01 eV lower. r²SCAN then relaxed its atoms and its period. A real interface has many local structures, and this is only one. The disorder of so small a cell leaves a built-in field of about 0.5 V/nm in the film, in HSE06, which shifts its levels with depth.", "method": "Plane-wave PAW DFT in our DFT code, with waves that fade out about a cutoff of 510 eV and end at 561, the one k-point (¼, ¼, ¼) and 0.01 eV of Gaussian smearing. A model of springs sketched routes for this step, with its possible partners and the sides from which they meet. A learned potential followed those, and proposed 2 routes. The meta-GGA r²SCAN took a single point at each one's top, and relaxed the ends of each, with all atoms free in a fixed lattice. It ran a climbing-image nudged elastic band of five inner images on 2 of them, and the one with about the lowest top is given, with a preference for the named bonds and for low ends. The screened hybrid HSE06 then relaxed that route's ends and band again. The values in the double range-separated hybrid HISS are single points on HSE06's structures. The values in r²SCAN+rVV10 and the GGA RPBE are single points on r²SCAN's structures. The periodic images of each stage's fitted dipole are removed by this study's own model of layered dielectrics. Every functional's start, top and end were solved with a search for lower electronic states. This is one step at one site of one model, and another mechanism can be lower. The energies have no vibrations, tunnelling or temperature.", "known_errors": "Against 10 measured activation energies of H₂'s reaction with dangling bonds and of the H's loss, with zero-point terms, HSE06 was 0.35 eV off on average (16% of their size). That missed our marks, but beat predicting no change between like cases. The others' mean misses were: HISS 0.36 eV (17%), r²SCAN 0.39 eV (18%). At the Si and Ge of a channel, its barriers counted from H₂ in the gas were on average 0.33 eV too low (21%), and its energies to free an H atom 0.48 eV too high (18%). Some of the measured barriers count from H₂ dissolved in the oxide, which could move that first error by 0.1 eV (6%) either way. Those are all in Si, SiGe, SiC or SiO₂, and no other material's, passivant's or step's energy was checked. In 162 cases drawn at random, a wider search from another seed found a top over 0.1 eV lower in r²SCAN for 11, by up to 1.05 eV (65% of its barrier). In 124 cases, VASP's r²SCAN barrier on the same structures differed by 0.01 eV on average (0.9%).", "conventions": "The reaction energy is the end's less the start's. Each is this route's own local minimum, with the reactants or the products side by side, and their lowest form can lie well under it. Atoms keep their numbers in the clean stack, but for added ones and the site's own H, which follow those, and z runs across the layers. Each near atom is given in one periodic image, so a bond may cross the cell's edge. An IAO charge is an atom's charge in our DFT code's intrinsic atomic orbitals.", "bonds_in_HSE06": {"broken": ["Si104–O144", "O209–H211"], "formed": ["Si104–O209", "O144–H211"]}, "barrier_eV": {"HSE06": 1.58, "HISS": 1.72, "r²SCAN": 1.62, "r²SCAN+rVV10": 1.62, "RPBE": 1.5}, "reverse_barrier_eV": {"HSE06": 0.57, "HISS": 0.65, "r²SCAN": 0.55, "r²SCAN+rVV10": 0.55, "RPBE": 0.49}, "reaction_energy_eV": {"HSE06": 1.0, "HISS": 1.06, "r²SCAN": 1.08, "r²SCAN+rVV10": 1.08, "RPBE": 1.02}, "eV over the neutral site alone and H₂O in the gas": {"start": {"HSE06": 0.22, "HISS": 0.14, "r²SCAN": -0.06, "r²SCAN+rVV10": -0.28, "RPBE": 0.73}, "top": {"HSE06": 1.79, "HISS": 1.86, "r²SCAN": 1.57, "r²SCAN+rVV10": 1.34, "RPBE": 2.24}, "end": {"HSE06": 1.22, "HISS": 1.2, "r²SCAN": 1.02, "r²SCAN+rVV10": 0.79, "RPBE": 1.75}}, "agreement_of_the_functionals": {"spread_of_the_barrier": "0.22 eV, or 14% of HSE06's barrier", "all_give_the_reaction_energy_one_sign": true}, "paths": {"HSE06": {"distance_along_it_angstrom": [0.0, 1.16, 2.35, 3.47, 4.59, 5.38, 6.18], "uncorrected_energy_eV": [0.0, 0.15, 0.43, 0.91, 1.58, 1.12, 1.0], "lengths_angstrom": {"Si104–O144": [1.66, 1.68, 1.69, 1.71, 1.97, 2.24, 2.39], "Si104–O209": [3.67, 3.19, 3.0, 2.51, 1.87, 1.71, 1.68], "O144–H211": [2.54, 2.09, 1.81, 1.79, 1.2, 0.97, 0.96], "O209–H211": [0.96, 0.97, 0.97, 0.97, 1.17, 1.93, 2.35]}}, "r²SCAN": {"distance_along_it_angstrom": [0.0, 1.36, 2.36, 3.41, 4.56, 5.28, 6.13], "uncorrected_energy_eV": [0.0, 0.18, 0.42, 0.87, 1.62, 1.22, 1.07], "lengths_angstrom": {"Si104–O144": [1.67, 1.68, 1.69, 1.71, 1.96, 2.2, 2.38], "Si104–O209": [3.66, 3.14, 3.01, 2.6, 1.89, 1.72, 1.69], "O144–H211": [2.52, 2.03, 1.82, 1.79, 1.19, 0.97, 0.97], "O209–H211": [0.97, 0.97, 0.97, 0.97, 1.19, 1.9, 2.33]}}}, "hydrogen's_vibrations_in_r²SCAN": {"moving_atoms_with_all_others_held": ["H211"], "harmonic_modes_per_cm": {"start": [470, 1180, 3650], "top": ["545i", 1186, 1798], "end": [460, 971, 3583]}, "zero_point_energy_to_add_eV": {"barrier": {"H": -0.144, "D": -0.102}, "reverse_barrier": {"H": -0.126, "D": -0.089}, "reaction_energy": {"H": -0.018, "D": -0.013}}}, "rates": {"about": "Estimates as (kT/h) exp(−barrier/kT), with any zero-point term above, and with no entropy or tunnelling. They are for atoms that already lie as at that end, so the supply of a reactant isn't in them. A barrier under 0.15 eV has none, nor has a path with no top between its ends, or an end that is held or that lies over a dip. The isotope ratio is from the harmonic partition functions of the modes above. An error of 0.1 eV is a factor of 18 at 125 °C, and of 6 at 400 °C.", "forward at 125 °C": {"log10_per_second": {"HSE06": -5.3, "HISS": -7.0, "r²SCAN": -5.8, "r²SCAN+rVV10": -5.8, "RPBE": -4.2}, "spread_in_decades": 2.8, "rate_over_that_with_D_for_every_moving_H": 3.9}, "forward at 400 °C": {"log10_per_second": {"HSE06": 2.4, "HISS": 1.3, "r²SCAN": 2.1, "r²SCAN+rVV10": 2.1, "RPBE": 3.0}, "spread_in_decades": 1.7, "rate_over_that_with_D_for_every_moving_H": 2.5}, "reverse at 125 °C": {"log10_per_second": {"HSE06": 7.3, "HISS": 6.3, "r²SCAN": 7.6, "r²SCAN+rVV10": 7.6, "RPBE": 8.3}, "spread_in_decades": 2.0, "rate_over_that_with_D_for_every_moving_H": 3.5}, "reverse at 400 °C": {"log10_per_second": {"HSE06": 9.8, "HISS": 9.2, "r²SCAN": 10.0, "r²SCAN+rVV10": 10.0, "RPBE": 10.4}, "spread_in_decades": 1.2, "rate_over_that_with_D_for_every_moving_H": 2.3}}, "electrons_in_HSE06": {"gap of Si₀.₅Ge₀.₅, eV": 0.74, "start": {"iao_charges": {"O209": -0.74, "H210": 0.39, "H211": 0.39, "Si104": 1.0, "O144": -0.89}}, "top": {"iao_charges": {"O209": -0.73, "H210": 0.39, "H211": 0.4, "Si104": 0.99, "O144": -0.87}}, "end": {"iao_charges": {"O209": -0.82, "H210": 0.39, "H211": 0.4, "Si104": 1.0, "O144": -0.81}}}, "ends_in_HSE06": {"start": [{"atom": "O209", "bonds_angstrom": {"H211": 0.961, "H210": 0.968}, "bond_angles_degrees": [104.7]}, {"atom": "H210", "bonds_angstrom": {"O209": 0.968}}, {"atom": "H211", "bonds_angstrom": {"O209": 0.961}}, {"atom": "Si104", "bonds_angstrom": {"O196": 1.638, "O144": 1.664, "Si96": 2.3, "Si89": 2.32}, "bond_angles_degrees": [106.2, 106.6, 107.8, 108.9, 110.2, 117.0]}, {"atom": "O144", "bonds_angstrom": {"Si101": 1.657, "Si104": 1.664}, "bond_angles_degrees": [140.8]}], "end": [{"atom": "O209", "bonds_angstrom": {"H210": 0.961, "Si104": 1.677}, "bond_angles_degrees": [117.6]}, {"atom": "H210", "bonds_angstrom": {"O209": 0.961}}, {"atom": "H211", "bonds_angstrom": {"O144": 0.965}}, {"atom": "Si104", "bonds_angstrom": {"O196": 1.659, "O209": 1.677, "Si96": 2.311, "Si89": 2.368}, "bond_angles_degrees": [90.6, 99.7, 102.9, 105.9, 110.4, 142.2]}, {"atom": "O144", "bonds_angstrom": {"H211": 0.965, "Si101": 1.662}, "bond_angles_degrees": [113.0]}]}, "near_atoms_in_HSE06_angstrom": {"start": {"H211": [-0.49, -1.41, 1.06], "O209": [-0.55, -2.2, 1.6], "O144": [-0.05, 0.2, -0.86], "H210": [-0.07, -1.98, 2.41], "Si104": [1.0, -0.94, -1.48], "Si101": [-1.13, 1.35, -1.35], "O171": [-1.61, 2.21, -0.05], "O174": [-2.68, -0.7, 0.88], "O173": [0.96, 1.49, 2.26], "O197": [2.78, 1.44, 0.27], "O196": [1.64, -1.73, -0.19], "O169": [-1.34, 0.27, 2.93], "Si122": [0.17, 0.58, 3.34], "Si138": [2.54, 1.52, 1.85], "Si96": [-0.21, -2.47, -2.71], "O179": [0.95, -0.85, 3.41], "Si135": [-2.8, -0.22, 2.42], "Si89": [2.48, 0.05, -2.96], "Si105": [-3.14, -2.09, 0.1], "Ge103": [-1.52, -3.51, -0.98], "Si97": [3.24, 2.2, -1.08], "Si131": [2.21, -3.01, 0.64], "O204": [2.56, -2.46, 2.13], "Si134": [2.53, -1.17, 3.11], "Si94": [-0.08, 2.84, -2.82], "O191": [1.19, -4.27, 0.67], "Si125": [-0.4, -4.64, 0.9], "O201": [-0.57, -4.59, 2.54], "O200": [-3.68, -3.11, 1.27], "O153": [-0.66, -3.72, 5.09]}, "top, those over 0.1 Å from the start": {"H211": [0.0, 0.0, 0.0], "O209": [0.43, -0.99, 0.46], "O144": [0.03, 0.52, -1.09], "H210": [-0.34, -1.53, 0.66], "Si104": [1.1, -1.12, -1.28], "Si101": [-1.19, 1.54, -1.5], "O174": [-2.44, -0.91, 1.0], "O173": [0.9, 1.4, 2.28], "O196": [2.2, -2.23, -0.67], "O169": [-1.37, 0.17, 3.1], "Si122": [0.18, 0.43, 3.38], "O179": [0.95, -0.99, 3.39], "Si135": [-2.77, -0.31, 2.49], "Si89": [2.43, 0.02, -2.86], "Si131": [2.38, -3.22, 0.59], "O204": [2.6, -2.48, 2.01], "Si134": [2.51, -1.26, 3.05], "Si94": [-0.09, 2.98, -2.92], "O201": [-0.67, -4.35, 2.49]}, "end, those over 0.1 Å from the start": {"H211": [0.34, 1.0, -0.15], "O209": [0.56, -1.29, 0.31], "O144": [-0.04, 0.7, -0.98], "H210": [-0.33, -0.93, 0.41], "Si104": [1.21, -1.32, -1.23], "Si101": [-1.3, 1.64, -1.51], "O171": [-1.79, 2.33, -0.12], "O174": [-2.41, -0.89, 0.98], "O173": [0.87, 1.35, 2.23], "O197": [2.68, 1.53, 0.29], "O196": [2.35, -2.43, -0.75], "O169": [-1.38, 0.15, 3.11], "Si122": [0.18, 0.4, 3.37], "O179": [0.95, -1.02, 3.35], "Si89": [2.4, 0.01, -2.79], "Si131": [2.42, -3.32, 0.61], "O204": [2.65, -2.51, 1.99], "Si134": [2.52, -1.28, 3.01], "Si94": [-0.13, 3.01, -2.94], "O191": [1.2, -4.38, 0.74], "O201": [-0.67, -4.32, 2.5]}}, "other_routes_in_r²SCAN": ["Its top lies 0.02 eV under the given one's."], "run_times": ["r²SCAN relaxation in our DFT code (208 atoms): 57 s on 16 vCPUs (AMD EPYC).", "r²SCAN single point with a search for lower states in our DFT code, 4 runs (208 to 211 atoms): 113 to 363 s each on 16 vCPUs (AMD EPYC, Intel Xeon).", "sketches of the reaction's routes from a model of springs: 5 s on 2 vCPUs (AMD EPYC).", "searches for saddles and their ends with a learned potential, and not DFT (211 atoms): 40 s on one shared H100.", "r²SCAN single point in our DFT code, 2 runs (211 atoms): 54 to 79 s each on 16 vCPUs (Intel Xeon).", "r²SCAN relaxation of a reaction's end in our DFT code, 4 runs (211 atoms): 75 to 328 s each on 16 vCPUs (AMD EPYC, AMD EPYC 9755, Intel Xeon).", "r²SCAN elastic band in our DFT code, 2 runs (211 atoms): 827 to 2,137 s each on 16 vCPUs (AMD EPYC 9R45, Intel Xeon).", "HSE06 relaxation in our DFT code (208 atoms): 292 s on 16 vCPUs (AMD EPYC).", "HSE06 single point with a search for lower states in our DFT code (208 atoms): 31 s on one H200.", "HSE06 relaxation of a reaction's end in our DFT code, 2 runs (211 atoms): 338 to 381 s each on 16 vCPUs (Intel Xeon).", "HSE06 elastic band in our DFT code (211 atoms): 2,678 s on 32 vCPUs (AMD EPYC 9755).", "HSE06 single point with a search for lower states in our DFT code, 3 runs (211 atoms): 669 to 988 s each on 32 vCPUs (AMD EPYC, Intel Xeon).", "HISS single point with a search for lower states in our DFT code, 3 runs (211 atoms): 945 to 1,137 s each on 32 vCPUs (Intel Xeon).", "HISS single point with a search for lower states in our DFT code (208 atoms): 64 s on one H100.", "RPBE single point with a search for lower states in our DFT code, 4 runs (208 to 211 atoms): 84 to 193 s each on 16 vCPUs (AMD EPYC, Intel Xeon, Intel Xeon 6975P-C, Intel Xeon Platinum 8488C).", "r²SCAN+rVV10 single point with a search for lower states in our DFT code, 4 runs (208 to 211 atoms): 103 to 254 s each on 16 vCPUs (AMD EPYC, Intel Xeon).", "r²SCAN displacements of hydrogen in our DFT code, 3 runs (211 atoms): 224 to 334 s each on 16 vCPUs (Intel Xeon)."]}